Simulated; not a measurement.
{"material": "amorphous Ga₂Si₂O₇ on InGaAs₂", "family": "amorphous insulators on silicon, germanium and other cubic channels", "design": {"channel": "InGaAs2", "host": "Si", "guest": "Ga", "share": 0.5, "nitrogen": 0}, "what": "one cell of amorphous Ga₂Si₂O₇", "formula": "Ga22O77Si22", "method": "Quenched from the melt with the learned potential PET-MAD, which also gave the vibrations, and relaxed with its cell in r²SCAN (our DFT code). The gap with vibrations is from one snapshot, so its difference from the gap at rest is noisy. A gap is at Γ. It passes over one filled level for every 20 anions, and up to as many empty ones that are spread over fewer than ten atoms. The optical permittivity is from r²SCAN in VASP.", "check_against_measurements": {"summary": "This method failed its check, against internal photoemission from one group on 12 channels and photoemission from seven groups on silicon. Between channels, a change in the insulator's conduction edge over the channel's valence edge was 0.68 eV off (root mean square), where 0.5 was allowed and predicting no change gives 0.70. A change of insulator was 0.69 eV off for electrons, against 0.64, and 0.87 for holes, against 0.92. Without silica, both were about twice as far off as predicting no change. Against internal photoemission, the conduction edges of insulators other than silica lay 0.5 eV too low on silicon, on average, and 0.5 eV too high on germanium. Barriers for holes were 0.7 eV too high on average, and Al₂O₃'s and HfO₂'s on silicon 0.9 to 2.3 eV too high. Nine of the alloy channels weren't compared, SiGe among them. The channel's gap, which the barrier for electrons subtracts, is unchecked, as are the density, the permittivity and the bonds.", "properties": {}}, "caveats": ["By our own rule, a cell is partly crystallised if its cations' strongest Bragg peak is over half a perfect crystal's. Glassy ones have 0.15 to 0.4 of it, and some lie between.", "The hybrid's gaps of these glasses can miss those of real films by about 2 eV either way. Silica's is 9.9 eV against a measured 8.9 (Afanas'ev and Stesmans, 2000)."], "quench_ps": 14.1, "partly_crystallised": false, "density_g_cm3": 3.264, "optical_permittivity_zz": 2.507, "gap_ev": {"r2scan": 3.738, "hse06": 4.945, "dielectric_dependent_pbe0": 7.257, "dielectric_dependent_pbe0_with_vibrations": 6.892}, "cations": {"Ga": {"anions_around": 4.182, "median_bond_angstrom": 1.864}, "Si": {"anions_around": 4.0, "median_bond_angstrom": 1.624}}, "largest_force_left_ev_angstrom": 0.037, "structure_from_learned_potential": {"lattice_angstrom": [[11.984, 0.0, 0.0], [0.0, 11.984, 0.0], [0.0, 0.0, 11.984]], "sites_fractional": [["O", 0.7163, 0.1748, 0.8044], ["O", 0.3139, 0.4654, 0.2116], ["O", 0.43, 0.3995, 0.8582], ["O", 0.1773, 0.3344, 0.5441], ["O", 0.6688, 0.3278, 0.638], ["O", 0.6188, 0.6635, 0.2003], ["O", 0.2033, 0.2293, 0.3522], ["Si", 0.9959, 0.0099, 0.9216], ["O", 0.7915, 0.2472, 0.9929], ["O", 0.747, 0.0407, 0.1114], ["O", 0.5138, 0.6842, 0.4041], ["O", 0.5126, 0.8766, 0.6971], ["O", 0.8495, 0.5049, 0.2793], ["O", 0.5114, 0.1248, 0.3968], ["Ga", 0.149, 0.4526, 0.6496], ["O", 0.7205, 0.7003, 0.3984], ["Si", 0.7232, 0.8335, 0.3796], ["Ga", 0.6081, 0.9408, 0.5993], ["O", 0.1091, 0.0853, 0.8826], ["Si", 0.0519, 0.9795, 0.1632], ["O", 0.4917, 0.5633, 0.7202], ["Si", 0.324, 0.6725, 0.9251], ["Si", 0.3895, 0.087, 0.095], ["Ga", 0.8813, 0.8925, 0.5781], ["Si", 0.8289, 0.4321, 0.1712], ["O", 0.0154, 0.1982, 0.4629], ["Ga", 0.0918, 0.2292, 0.7968], ["O", 0.151, 0.5955, 0.5821], ["O", 0.0648, 0.1592, 0.6688], ["Ga", 0.9312, 0.4787, 0.4015], ["Ga", 0.9584, 0.4309, 0.7989], ["Ga", 0.7111, 0.1874, 0.6559], ["O", 0.3116, 0.435, 0.672], ["O", 0.9786, 0.4828, 0.6543], ["Si", 0.9596, 0.741, 0.3903], ["O", 0.1205, 0.8682, 0.1338], ["Ga", 0.2073, 0.7232, 0.652], ["O", 0.7054, 0.4657, 0.1223], ["O", 0.6265, 0.7102, 0.6004], ["O", 0.6423, 0.7293, 0.8148], ["Si", 0.1105, 0.2911, 0.4298], ["O", 0.2088, 0.0119, 0.3871], ["Ga", 0.3544, 0.9159, 0.6655], ["O", 0.8235, 0.2974, 0.2053], ["O", 0.9009, 0.5473, 0.8749], ["Ga", 0.0802, 0.7568, 0.8892], ["O", 0.3567, 0.446, 0.4304], ["O", 0.0556, 0.3985, 0.3736], ["O", 0.8936, 0.0769, 0.8692], ["Si", 0.4748, 0.1187, 0.5274], ["Ga", 0.3788, 0.279, 0.9206], ["O", 0.4406, 0.2981, 0.2929], ["Ga", 0.0702, 0.7286, 0.158], ["Ga", 0.6262, 0.941, 0.1149], ["O", 0.4896, 0.9997, 0.1075], ["O", 0.7161, 0.8843, 0.2533], ["O", 0.7996, 0.6478, 0.0561], ["O", 0.3329, 0.1043, 0.2176], ["Si", 0.6791, 0.5966, 0.0981], ["O", 0.1121, 0.3832, 0.7907], ["O", 0.0128, 0.6743, 0.0133], ["Ga", 0.8211, 0.0068, 0.2453], ["Si", 0.2981, 0.5936, 0.1682], ["O", 0.4284, 0.2062, 0.0378], ["O", 0.4463, 0.7348, 0.8998], ["O", 0.2978, 0.9904, 0.7875], ["O", 0.5951, 0.0961, 0.5986], ["Si", 0.5512, 0.2259, 0.316], ["Ga", 0.9954, 0.6341, 0.6235], ["O", 0.9854, 0.023, 0.0533], ["O", 0.5133, 0.4995, 0.2838], ["O", 0.9954, 0.9918, 0.5499], ["O", 0.5957, 0.6105, 0.9932], ["O", 0.2643, 0.2041, 0.8503], ["Si", 0.4021, 0.425, 0.3064], ["O", 0.8011, 0.1069, 0.3535], ["O", 0.4068, 0.0068, 0.5515], ["Ga", 0.69, 0.3872, 0.5072], ["O", 0.226, 0.7625, 0.9269], ["Si", 0.5099, 0.6336, 0.2775], ["O", 0.0823, 0.7021, 0.7459], ["O", 0.1747, 0.6309, 0.1955], ["Si", 0.9754, 0.1303, 0.5744], ["O", 0.0054, 0.8864, 0.8762], ["O", 0.6497, 0.295, 0.3837], ["O", 0.928, 0.2806, 0.8277], ["Si", 0.908, 0.5828, 0.0052], ["O", 0.0648, 0.7957, 0.4512], ["Si", 0.5791, 0.7325, 0.9372], ["O", 0.6436, 0.9038, 0.4571], ["O", 0.8393, 0.3648, 0.4592], ["Ga", 0.3379, 0.3513, 0.5425], ["O", 0.3013, 0.58, 0.8276], ["Si", 0.39, 0.4935, 0.7695], ["O", 0.2085, 0.8738, 0.6022], ["O", 0.3925, 0.6743, 0.2263], ["O", 0.9428, 0.6229, 0.4647], ["O", 0.9227, 0.4674, 0.0771], ["O", 0.3297, 0.5987, 0.0369], ["O", 0.9589, 0.7168, 0.2611], ["O", 0.6252, 0.8305, 0.0131], ["O", 0.7522, 0.9103, 0.6612], ["Ga", 0.1332, 0.928, 0.4832], ["Ga", 0.7266, 0.1968, 0.1156], ["Si", 0.826, 0.1949, 0.8749], ["Ga", 0.7388, 0.7587, 0.7022], ["O", 0.4183, 0.2311, 0.5716], ["Ga", 0.4995, 0.7162, 0.7099], ["O", 0.9589, 0.9526, 0.2557], ["O", 0.883, 0.7457, 0.6477], ["Si", 0.2509, 0.0681, 0.8812], ["O", 0.8589, 0.8414, 0.426], ["O", 0.1223, 0.0882, 0.2006], ["O", 0.6036, 0.1908, 0.1989], ["Si", 0.2196, 0.1066, 0.2922], ["Ga", 0.8043, 0.2534, 0.3574], ["O", 0.6357, 0.521, 0.4916], ["O", 0.3517, 0.7531, 0.6808], ["Si", 0.6229, 0.6491, 0.4777], ["O", 0.2941, 0.0417, 0.0054], ["O", 0.8453, 0.1395, 0.5978]]}, "structure_after_r2scan": {"lattice_angstrom": [[11.919, 0.013, 0.27], [0.013, 11.889, -0.047], [0.27, -0.047, 12.155]], "sites_fractional": [["O", 0.7131, 0.1607, 0.8018], ["O", 0.3144, 0.4637, 0.2149], ["O", 0.4417, 0.3962, 0.8474], ["O", 0.1778, 0.3331, 0.5468], ["O", 0.6766, 0.3292, 0.6424], ["O", 0.6088, 0.6722, 0.1982], ["O", 0.2104, 0.2273, 0.3558], ["Si", 0.0011, 0.019, 0.9291], ["O", 0.7691, 0.2496, 0.9881], ["O", 0.7487, 0.0395, 0.1098], ["O", 0.51, 0.686, 0.408], ["O", 0.5092, 0.878, 0.6927], ["O", 0.8544, 0.5021, 0.2784], ["O", 0.5064, 0.1206, 0.4014], ["Ga", 0.1465, 0.4512, 0.6523], ["O", 0.7186, 0.6947, 0.3923], ["Si", 0.7249, 0.8296, 0.3762], ["Ga", 0.61, 0.9409, 0.5963], ["O", 0.1114, 0.1025, 0.8856], ["Si", 0.0552, 0.9831, 0.1649], ["O", 0.4902, 0.5645, 0.7138], ["Si", 0.3276, 0.6682, 0.9318], ["Si", 0.3929, 0.0886, 0.089], ["Ga", 0.8828, 0.8918, 0.5708], ["Si", 0.827, 0.4351, 0.1704], ["O", 0.0191, 0.1982, 0.4658], ["Ga", 0.0682, 0.2275, 0.7938], ["O", 0.1519, 0.5944, 0.5828], ["O", 0.0569, 0.1523, 0.6693], ["Ga", 0.9329, 0.4754, 0.3975], ["Ga", 0.951, 0.4352, 0.8005], ["Ga", 0.7105, 0.1851, 0.6564], ["O", 0.3087, 0.4377, 0.6747], ["O", 0.9766, 0.4838, 0.6578], ["Si", 0.9623, 0.7365, 0.3895], ["O", 0.1243, 0.871, 0.1314], ["Ga", 0.2076, 0.7222, 0.6517], ["O", 0.7034, 0.4724, 0.1297], ["O", 0.6272, 0.7092, 0.5961], ["O", 0.643, 0.7262, 0.8087], ["Si", 0.1154, 0.2911, 0.4332], ["O", 0.2167, 0.0062, 0.382], ["Ga", 0.3496, 0.9162, 0.6693], ["O", 0.8189, 0.2984, 0.1995], ["O", 0.8982, 0.5542, 0.8781], ["Ga", 0.0858, 0.7596, 0.8898], ["O", 0.3491, 0.453, 0.4318], ["O", 0.0624, 0.3987, 0.3778], ["O", 0.8953, 0.0819, 0.8808], ["Si", 0.4737, 0.1233, 0.5328], ["Ga", 0.398, 0.2742, 0.9143], ["O", 0.4381, 0.2986, 0.3021], ["Ga", 0.072, 0.7305, 0.1538], ["Ga", 0.6286, 0.9399, 0.1065], ["O", 0.4912, 0.9968, 0.0955], ["O", 0.7196, 0.8799, 0.2523], ["O", 0.7993, 0.6545, 0.0617], ["O", 0.3377, 0.1052, 0.2128], ["Si", 0.6763, 0.6025, 0.0998], ["O", 0.1034, 0.3789, 0.7903], ["O", 0.0132, 0.678, 0.0136], ["Ga", 0.8192, 0.0046, 0.2413], ["Si", 0.2983, 0.5923, 0.1717], ["O", 0.4398, 0.2073, 0.0347], ["O", 0.45, 0.7316, 0.899], ["O", 0.2843, 0.9785, 0.7949], ["O", 0.5941, 0.097, 0.597], ["Si", 0.547, 0.2232, 0.3227], ["Ga", 0.9969, 0.6342, 0.6209], ["O", 0.9932, 0.0346, 0.0593], ["O", 0.511, 0.5024, 0.2848], ["O", 0.9998, 0.9886, 0.5436], ["O", 0.601, 0.6099, 0.9926], ["O", 0.2917, 0.2002, 0.8426], ["Si", 0.3991, 0.4272, 0.3095], ["O", 0.8003, 0.1079, 0.3475], ["O", 0.3949, 0.02, 0.5646], ["Ga", 0.6859, 0.3851, 0.5098], ["O", 0.2269, 0.7562, 0.9367], ["Si", 0.5032, 0.6376, 0.2822], ["O", 0.0815, 0.7034, 0.7487], ["O", 0.1709, 0.6268, 0.1896], ["Si", 0.9752, 0.126, 0.5718], ["O", 0.0172, 0.8949, 0.8848], ["O", 0.6448, 0.2931, 0.3877], ["O", 0.9125, 0.2837, 0.8238], ["Si", 0.9078, 0.5881, 0.0065], ["O", 0.0657, 0.7922, 0.449], ["Si", 0.5828, 0.7297, 0.9332], ["O", 0.643, 0.9013, 0.455], ["O", 0.8363, 0.3629, 0.4539], ["Ga", 0.3385, 0.3573, 0.5433], ["O", 0.3039, 0.5721, 0.8396], ["Si", 0.3913, 0.491, 0.7686], ["O", 0.2124, 0.8692, 0.5958], ["O", 0.3831, 0.6747, 0.2386], ["O", 0.9438, 0.6187, 0.4634], ["O", 0.9206, 0.4697, 0.0731], ["O", 0.3431, 0.6007, 0.0443], ["O", 0.9621, 0.7145, 0.2618], ["O", 0.6312, 0.8297, 0.0047], ["O", 0.7512, 0.9094, 0.6551], ["Ga", 0.1406, 0.9222, 0.4793], ["Ga", 0.7226, 0.1967, 0.1175], ["Si", 0.8148, 0.1929, 0.8753], ["Ga", 0.7378, 0.7569, 0.6936], ["O", 0.4316, 0.2462, 0.5705], ["Ga", 0.4966, 0.718, 0.7124], ["O", 0.9573, 0.9512, 0.2534], ["O", 0.886, 0.7462, 0.6429], ["Si", 0.2553, 0.0742, 0.8811], ["O", 0.8584, 0.8361, 0.425], ["O", 0.1245, 0.0899, 0.2081], ["O", 0.6006, 0.1857, 0.2058], ["Si", 0.2246, 0.105, 0.2922], ["Ga", 0.7997, 0.255, 0.3511], ["O", 0.6256, 0.5169, 0.4894], ["O", 0.3467, 0.7528, 0.6927], ["Si", 0.6191, 0.6468, 0.4753], ["O", 0.2943, 0.0488, 0.0046], ["O", 0.8429, 0.1298, 0.5938]]}, "run_times": ["r²SCAN and HSE06 on the channel's crystal in our DFT code (8 atoms): 279 s on 16 vCPUs (AMD EPYC).", "melt, quench and vibrations of the glass with PET-MAD, 6 runs (121 atoms): 2,472 to 2,570 s each on 4 vCPUs (AMD EPYC).", "r²SCAN relaxation of the glass in our DFT code, 6 runs (121 atoms): 271 to 536 s each on 16 vCPUs (AMD EPYC, Intel Xeon).", "levels of the glass in our DFT code, once with HSE06 and twice with dielectric-dependent PBE0, 6 runs (121 atoms): 306 to 722 s each on 16 vCPUs (AMD EPYC).", "melt and quench of the insulator on the channel with PET-MAD, 10 runs (265 atoms): 557 to 1,673 s each on 16 vCPUs (AMD EPYC, Intel Xeon).", "r²SCAN relaxation of the stack in our DFT code, 10 runs (265 atoms): 270 to 821 s each on 16 vCPUs (AMD EPYC, Intel Xeon)."]}